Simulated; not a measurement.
{"compound": "Ti(C6H6NO)2(OiPr)2", "formula": "C18H26N2O4Ti", "g_per_mol": 382.3, "ligands_with_charges_guessed_from_their_bond_lengths": {"C6H6NO": "[O-]Cc1ccccn1, bound by 1 N and 1 O", "OiPr": "CC(C)[O-], bound by 1 O"}, "crystal": "The start is a measured structure (at 168 K, Timothy J. Boyle et al., 2007, doi:10.1021/ic0618798; COD 4307346). As it's used here, it's in P2_1/c and is made of molecules, with 4 C18H26N2O4Ti in a primitive cell.", "method": "Plane-wave PAW DFT in VASP 6.6.1, at 520 eV, without spin–orbit coupling. rev-vdW-DF2 relaxed the crystal, with its cell and in its starting symmetry unless a mode at Γ proved clearly unstable, and the free molecule. r²SCAN-D4, r²SCAN+rVV10 and, in all but the dearest crystals, PBE0-D4 are single points on those structures. The compound is taken to stay this crystal and to evaporate whole: melting, other crystal forms, the loss of a ligand and decomposition weren't calculated, so a value doesn't show that it can be sublimed. Each molecule is in a cube that keeps it over 9 Å from its images, with a dipole correction. The crystal's k-mesh is 2×2×1 for its energies, in a primitive cell of 11.1×12.2×14.4 Å, and repeats over at least 10.5 Å for its relaxation. PBE0's exact exchange is cut off at 7 Å in both phases. No larger or smaller molecule was tried in the vapour. Its vibrations weren't calculated, so it has no vapour pressure, and the crystal's stability is untested.", "known_errors": ["In a check against measurements, rev-vdW-DF2 met our marks for enthalpies and temperatures, but missed our mark for changes between like compounds. They're mostly halides, carbonyls, cyclopentadienyls and β-diketonates, with no amide or alkoxide. Some vibrations, single points and gases' shapes were redone after its first scores.", "On 69 measured crystals the enthalpy's mean error was 13% in rev-vdW-DF2, 13% in r²SCAN-D4, 19% in r²SCAN+rVV10 and 11% in PBE0-D4, with biases of +8%, +3%, +17% and +3%. Part of that is the measurements', as two of one compound differ by 13% on average, in the 39 that have several. In rev-vdW-DF2 the change between 92 like pairs was off by 14 kJ/mol (81% of its mean size), with the right sign in 40 of the 53 changes of 10 kJ/mol or more.", "On 29, the kelvins at which a measured pressure is reached were off by 8%, 12%, 8% and 12%, in that order of methods, and the pressures by a mean 1.0, 1.6, 1.0 and 1.7 powers of ten. For the 16 metal-organics, hypothetical packings included, log10 of the calculated pressure over the measured one averaged +1.2, +1.9, +0.1 and +2.4, and 9 M(acac)3's entropies of sublimation were 12 to 20% too high, which r²SCAN+rVV10's high enthalpies offset.", "Hypothetical packings were off by 24% in 25 enthalpies and 15% in 6 temperatures, in rev-vdW-DF2. The worst temperature, ZrBr4's, was off by -44%.", "A second DFT program, our DFT code, repeated 44 early crystals' static energies on the same structures. It differed by a mean 1.5% in r²SCAN+rVV10, but was always lower in rev-vdW-DF2: by 4 to 7% for compounds with carbon, and by up to 18% for halides.", "In small crystals, 680 eV (six tested) or finer grids (five) moved the static energies by 0.6% at most. Another 3 Å on the least vacuum and the mesh's least repeat (eleven) moved them by up to 0.3%, or 2% in SbI3. A larger cell for the vibrations moved six crystals' entropies by up to 1.6%, and their lowest optical modes by up to 7%, but in 39 whose first cell had forces of over 0.04 eV/Å it moved the entropy by up to 6%, and in 17 of those a low mode by 10 to 58%. ", "For a random 30 early molecules of over 35 atoms, a longer search of the gas's shapes, from another seed, gained at most 0.6 kJ/mol (0.3% of the static energy). "], "spin": {"net_unpaired_electrons": "0", "about": "No other spin of the crystal's own molecule was calculated."}, "sublimation": [{"change": "Ti(C6H6NO)2(OiPr)2, crystal → Ti(C6H6NO)2(OiPr)2, gas", "static_energy_kJ_per_mol": {"rev-vdW-DF2": 156.4, "r²SCAN-D4": 148.1, "r²SCAN+rVV10": 164.3, "PBE0-D4": 145.1, "range": "19.2 kJ/mol, 13% of their mean size"}, "enthalpy_at_298_K_kJ_per_mol_guessed_as_2RT_less": {"rev-vdW-DF2": 151.5, "r²SCAN-D4": 143.2, "r²SCAN+rVV10": 159.4, "PBE0-D4": 140.1, "range": "19.3 kJ/mol, 13% of their mean size"}}], "parts_of_the_first_static_energy_kJ_per_mol": {"parting_the_rigid_molecules_in_rev-vdW-DF2": 164.0, "their_relaxing_in_the_gas_in_rev-vdW-DF2": -7.6, "the_D4_term_of_r²SCAN-D4": 80.3, "the_D4_term_of_PBE0-D4": 129.7}, "in_rev-vdW-DF2": {"mean_bonds_Å": {"measured": {"Ti–O": 1.863, "Ti–N": 2.245}, "relaxed_crystal": {"Ti–O": 1.89, "Ti–N": 2.255}, "gas": {"Ti–O": 1.887, "Ti–N": 2.274}}, "crystal": {"density_g_per_cm3": 1.306, "short_contacts_between_molecules_Å": {"O···H": 2.28, "C···H": 2.67, "H···H": 2.16, "Ti···C": 4.01}, "space_group": "P2_1/c", "hall_symbol": "-P 2ybc", "cell_Å_and_degrees": [11.146, 14.363, 15.966, 90.0, 130.486, 90.0], "fractional_sites": "Ti 0.1336 0.7752 0.6997; O 0.9822 0.7590 0.7200; O 0.3322 0.8169 0.7448; O 0.9848 0.8266 0.5615; O 0.1559 0.6562 0.6656; N 0.2776 0.7322 0.8774; N 0.1759 0.9158 0.7774; C 0.4271 0.6895 0.0948; C 0.2555 0.0885 0.8784; C 0.5144 0.6972 0.0603; C 0.1120 0.0468 0.8350; C 0.2642 0.7008 0.0185; C 0.3576 0.0430 0.8700; C 0.4348 0.7184 0.9506; C 0.0764 0.9607 0.7843; C 0.1934 0.7230 0.9100; C 0.3136 0.9557 0.8188; C 0.0194 0.7411 0.8206; C 0.4112 0.8982 0.8034; C 0.7903 0.9468 0.4541; C 0.7372 0.7781 0.3910; C 0.2277 0.5610 0.5804; C 0.2988 0.5147 0.7604; C 0.8208 0.8447 0.4892; C 0.2741 0.5959 0.6885; H 0.4846 0.6757 0.1807; H 0.2838 0.1575 0.9158; H 0.6423 0.6875 0.1174; H 0.0287 0.0817 0.8390; H 0.1926 0.6938 0.0427; H 0.4696 0.0745 0.9019; H 0.4954 0.7255 0.9179; H 0.9653 0.9247 0.7465; H 0.9528 0.6800 0.8144; H 0.9858 0.8003 0.8469; H 0.4384 0.9413 0.7597; H 0.5272 0.8827 0.8858; H 0.8521 0.9928 0.5265; H 0.6630 0.9625 0.3997; H 0.8332 0.9630 0.4100; H 0.7725 0.7932 0.3419; H 0.6078 0.7851 0.3368; H 0.7697 0.7055 0.4202; H 0.1159 0.5219 0.5330; H 0.3183 0.5140 0.5958; H 0.2123 0.6197 0.5299; H 0.4000 0.4719 0.7866; H 0.3214 0.5399 0.8347; H 0.1932 0.4698 0.7134; H 0.7785 0.8308 0.5348; H 0.3861 0.6359 0.7340"}, "gas": {"Ti(C6H6NO)2(OiPr)2": {"search": "The learned potential OrbMol-v2 relaxed 32 shaken starts, with any groups turned, and no other isomer tried. DFT relaxed the shape that it has in the crystal's start, and the potential's lowest. They ended within 0.3 kJ/mol.", "ligand_atoms_at_bonding_distance": "Ti has 2 N and 4 O", "dipole_D": 7.2, "structure_Å": "Ti 0.240 -0.731 0.041; O -1.287 -0.828 -1.147; O 1.488 0.216 1.182; O 1.315 -1.601 -1.166; O -0.150 -1.939 1.367; N -1.337 0.624 0.961; N 0.739 1.192 -1.064; C -3.500 2.020 1.994; C 1.691 3.483 -2.306; C -2.245 2.108 2.604; C 0.648 2.748 -2.879; C -3.650 1.223 0.864; C 2.245 3.050 -1.107; C -1.187 1.394 2.054; C 0.201 1.607 -2.225; C -2.539 0.532 0.371; C 1.742 1.890 -0.509; C -2.561 -0.381 -0.832; C 2.260 1.296 0.780; C 2.627 -1.175 -3.134; C 1.321 -3.328 -2.827; C 0.811 -3.154 3.195; C -1.525 -2.174 3.324; C 1.368 -1.825 -2.561; C -0.108 -2.007 2.779; H -4.352 2.570 2.399; H 2.065 4.385 -2.794; H -2.088 2.721 3.492; H 0.188 3.055 -3.820; H -4.616 1.129 0.362; H 3.061 3.597 -0.630; H -0.180 1.405 2.479; H -0.603 0.977 -2.614; H -3.242 -1.235 -0.603; H -3.032 0.160 -1.685; H 3.321 0.993 0.617; H 2.291 2.095 1.557; H 2.637 -0.094 -2.926; H 2.682 -1.320 -4.225; H 3.522 -1.624 -2.675; H 2.192 -3.819 -2.364; H 1.331 -3.536 -3.909; H 0.407 -3.758 -2.392; H 0.416 -4.109 2.814; H 0.889 -3.215 4.292; H 1.816 -3.001 2.776; H -1.521 -2.211 4.426; H -2.166 -1.337 3.007; H -1.966 -3.110 2.944; H 0.471 -1.360 -3.025; H 0.324 -1.057 3.162"}}}, "run_times": ["r²SCAN single point on a molecule, to choose its spin, in VASP (51 atoms): 74 s on 16 vCPUs (Intel Xeon).", "rev-vdW-DF2 relaxation of a crystal and its cell in VASP (204 atoms): 1,290 s on 32 vCPUs (AMD EPYC).", "single points on a crystal, up to r²SCAN+rVV10, in VASP (204 atoms): 1,092 s on 32 vCPUs (AMD EPYC).", "single points on a crystal, up to PBE0, in VASP (204 atoms): 5,361 s on 32 vCPUs (AMD EPYC).", "rev-vdW-DF2 single point on a molecule in its crystal's shape, in VASP (51 atoms): 227 s on 16 vCPUs (AMD EPYC).", "a search of a molecule's shapes, with the learned potential OrbMol-v2 (51 atoms): 224 s on 8 vCPUs (AMD EPYC).", "rev-vdW-DF2 relaxation of a molecule in VASP, 2 runs (51 atoms): 772 to 1,781 s each on 16 vCPUs (AMD EPYC, Intel Xeon).", "single points on a molecule, up to r²SCAN+rVV10, in VASP (51 atoms): 558 s on 16 vCPUs (Intel Xeon).", "single points on a molecule, up to PBE0, in VASP (51 atoms): 435 s on 16 vCPUs (AMD EPYC)."]}